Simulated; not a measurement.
{"material": "amorphous La₀.₇Al₀.₃O₁.₅ on monolayer WS₂", "family": "amorphous insulators on monolayer channels", "design": {"channel": "WS2", "host": "La", "guest": "Al", "share": 0.3, "nitrogen": 0}, "what": "one cell of amorphous La₀.₇Al₀.₃O₁.₅", "formula": "Al12La28O60", "method": "Quenched from the melt with the learned potential PET-MAD, which also gave the vibrations, and relaxed with its cell in r²SCAN (our DFT code). The gap with vibrations is from one snapshot, so its difference from the gap at rest is noisy. A gap is at Γ. It passes over one filled level for every 20 anions, and up to as many empty ones that are spread over fewer than ten atoms. The optical permittivity is from r²SCAN in VASP.", "check_against_measurements": {"summary": "This method failed its check, against 20 barriers for holes by photoemission on MoS₂ and WS₂ of one or more layers. A change of insulator was 1.31 eV off (root mean square), where 0.5 was allowed and predicting no change gives 1.28. The values were 1.0 eV off, and the worst, one each of TiO₂ and ZnO, 2.5 eV. Three changes of channel on silica were 0.95 eV off, against 0.57. Six conduction edges by internal photoemission were from 0.4 eV too low to 1.4 eV too high. These figures are from before hydrogen was tethered to the anions in the melt. The channel's gap, which the barrier for electrons subtracts, is unchecked, as are the density, the permittivity and the bonds.", "properties": {}}, "caveats": ["By our own rule, a cell is partly crystallised if its cations' strongest Bragg peak is over half a perfect crystal's. Glassy ones have 0.15 to 0.4 of it, and some lie between.", "The hybrid's gaps of these glasses can miss those of real films by about 2 eV either way. Silica's is 9.9 eV against a measured 8.9 (Afanas'ev and Stesmans, 2000)."], "quench_ps": 14.1, "partly_crystallised": false, "density_g_cm3": 5.325, "optical_permittivity_zz": 3.733, "gap_ev": {"r2scan": 3.914, "hse06": 4.902, "dielectric_dependent_pbe0": 5.795, "dielectric_dependent_pbe0_with_vibrations": 5.449}, "cations": {"Al": {"anions_around": 4.0, "median_bond_angstrom": 1.758}, "La": {"anions_around": 6.464, "median_bond_angstrom": 2.479}}, "largest_force_left_ev_angstrom": 0.036, "structure_from_learned_potential": {"lattice_angstrom": [[11.695, 0.0, 0.0], [0.0, 11.695, 0.0], [0.0, 0.0, 11.695]], "sites_fractional": [["O", 0.246, 0.1941, 0.5123], ["La", 0.9805, 0.6652, 0.929], ["O", 0.5575, 0.2528, 0.8392], ["O", 0.6125, 0.4584, 0.4655], ["La", 0.5403, 0.3583, 0.2862], ["La", 0.1757, 0.7358, 0.3679], ["O", 0.3034, 0.8115, 0.6559], ["La", 0.8931, 0.7209, 0.2359], ["O", 0.5643, 0.8326, 0.2949], ["O", 0.7003, 0.2455, 0.383], ["Al", 0.7169, 0.5391, 0.3878], ["O", 0.8277, 0.1459, 0.0777], ["La", 0.5573, 0.7392, 0.5024], ["O", 0.7662, 0.0575, 0.8539], ["O", 0.3587, 0.3879, 0.3969], ["Al", 0.7198, 0.7576, 0.0171], ["Al", 0.7788, 0.7723, 0.7529], ["La", 0.1566, 0.2257, 0.6973], ["O", 0.0398, 0.8569, 0.9435], ["La", 0.903, 0.0655, 0.7002], ["O", 0.8874, 0.4108, 0.126], ["O", 0.2249, 0.0543, 0.1814], ["La", 0.3823, 0.4303, 0.9592], ["Al", 0.4007, 0.9381, 0.9807], ["O", 0.7844, 0.8131, 0.896], ["O", 0.4361, 0.0729, 0.0426], ["O", 0.9456, 0.2637, 0.6728], ["O", 0.0549, 0.1426, 0.8798], ["O", 0.7527, 0.6692, 0.4534], ["La", 0.7842, 0.3169, 0.5477], ["La", 0.8866, 0.9775, 0.9988], ["O", 0.2917, 0.8975, 0.3754], ["Al", 0.6754, 0.915, 0.2369], ["O", 0.7856, 0.9344, 0.338], ["O", 0.6118, 0.0495, 0.2165], ["O", 0.4427, 0.3246, 0.6148], ["O", 0.3167, 0.2619, 0.8319], ["O", 0.0523, 0.3692, 0.3389], ["O", 0.2285, 0.5915, 0.4843], ["La", 0.412, 0.9979, 0.2431], ["La", 0.9399, 0.2849, 0.9702], ["Al", 0.5381, 0.4509, 0.5979], ["Al", 0.4381, 0.2327, 0.7476], ["O", 0.0042, 0.6129, 0.3577], ["O", 0.5926, 0.6859, 0.0193], ["O", 0.8458, 0.6386, 0.7466], ["La", 0.2541, 0.59, 0.6826], ["O", 0.7411, 0.8689, 0.1127], ["La", 0.1375, 0.1861, 0.3145], ["La", 0.1583, 0.8758, 0.7753], ["O", 0.0625, 0.6863, 0.1255], ["O", 0.2561, 0.3499, 0.0814], ["O", 0.7781, 0.3697, 0.8888], ["O", 0.8231, 0.6562, 0.0595], ["O", 0.9665, 0.1042, 0.3567], ["O", 0.1198, 0.0233, 0.6566], ["O", 0.6381, 0.7823, 0.7008], ["La", 0.3256, 0.9827, 0.5554], ["Al", 0.9745, 0.4756, 0.4083], ["O", 0.0795, 0.6841, 0.7317], ["O", 0.5284, 0.9348, 0.541], ["O", 0.4989, 0.8911, 0.8798], ["Al", 0.3737, 0.2663, 0.4856], ["O", 0.0603, 0.2388, 0.1339], ["O", 0.6584, 0.4019, 0.676], ["La", 0.5998, 0.9881, 0.7357], ["O", 0.4771, 0.5795, 0.6405], ["Al", 0.3235, 0.5326, 0.3827], ["La", 0.8517, 0.2614, 0.2442], ["O", 0.2605, 0.5828, 0.2526], ["La", 0.509, 0.6827, 0.8305], ["O", 0.5705, 0.4868, 0.8863], ["O", 0.4836, 0.4745, 0.1274], ["O", 0.1498, 0.4213, 0.7049], ["La", 0.1616, 0.867, 0.1001], ["O", 0.4447, 0.6232, 0.3831], ["O", 0.3352, 0.6024, 0.8738], ["La", 0.4714, 0.6682, 0.1892], ["O", 0.6556, 0.3007, 0.1382], ["La", 0.1052, 0.4637, 0.15], ["O", 0.4327, 0.0952, 0.6928], ["O", 0.3757, 0.8469, 0.1044], ["O", 0.9478, 0.4982, 0.5537], ["O", 0.9972, 0.8429, 0.4093], ["O", 0.2573, 0.9548, 0.9364], ["La", 0.93, 0.7089, 0.5581], ["La", 0.639, 0.0694, 0.436], ["La", 0.6996, 0.4875, 0.0611], ["Al", 0.9366, 0.9599, 0.3309], ["O", 0.8621, 0.8668, 0.6697], ["Al", 0.6462, 0.3756, 0.8212], ["O", 0.7362, 0.1193, 0.6007], ["O", 0.0362, 0.4752, 0.9423], ["O", 0.977, 0.9138, 0.189], ["O", 0.8301, 0.4392, 0.3763], ["La", 0.6304, 0.1461, 0.0255], ["La", 0.964, 0.4607, 0.7412], ["O", 0.4541, 0.17, 0.3988], ["La", 0.2216, 0.1643, 0.0094], ["O", 0.6624, 0.5591, 0.2515]]}, "structure_after_r2scan": {"lattice_angstrom": [[11.816, -0.168, -0.258], [-0.168, 11.409, -0.076], [-0.258, -0.076, 11.976]], "sites_fractional": [["O", 0.249, 0.1935, 0.4977], ["La", 0.9425, 0.6469, 0.9718], ["O", 0.5612, 0.23, 0.8254], ["O", 0.622, 0.4572, 0.4743], ["La", 0.5433, 0.3476, 0.2815], ["La", 0.1827, 0.7447, 0.4002], ["O", 0.2527, 0.8108, 0.5848], ["La", 0.8948, 0.7184, 0.2642], ["O", 0.5645, 0.8359, 0.2833], ["O", 0.7112, 0.2481, 0.3903], ["Al", 0.7179, 0.5334, 0.3879], ["O", 0.8285, 0.148, 0.0821], ["La", 0.5725, 0.7372, 0.4969], ["O", 0.7575, 0.0494, 0.8612], ["O", 0.3656, 0.3806, 0.3808], ["Al", 0.7029, 0.7715, 0.0307], ["Al", 0.7981, 0.7761, 0.7671], ["La", 0.1672, 0.239, 0.671], ["O", 0.0359, 0.8271, 0.9498], ["La", 0.9034, 0.0789, 0.7248], ["O", 0.8857, 0.4294, 0.1204], ["O", 0.2222, 0.057, 0.1626], ["La", 0.3663, 0.4393, 0.9416], ["Al", 0.3936, 0.9251, 0.9697], ["O", 0.7767, 0.7929, 0.9096], ["O", 0.4368, 0.0631, 0.0341], ["O", 0.964, 0.2761, 0.6967], ["O", 0.0184, 0.1072, 0.9132], ["O", 0.7595, 0.6721, 0.4436], ["La", 0.793, 0.3269, 0.5575], ["La", 0.8932, 0.977, 0.0062], ["O", 0.2854, 0.9104, 0.3523], ["Al", 0.6702, 0.9286, 0.2305], ["O", 0.7856, 0.9362, 0.3282], ["O", 0.6062, 0.066, 0.2283], ["O", 0.443, 0.3259, 0.6103], ["O", 0.3192, 0.2584, 0.8216], ["O", 0.0538, 0.3727, 0.3408], ["O", 0.2383, 0.5675, 0.4773], ["La", 0.4119, 0.9983, 0.2277], ["La", 0.9332, 0.2916, 0.9738], ["Al", 0.5474, 0.4507, 0.5996], ["Al", 0.436, 0.2287, 0.741], ["O", 0.0125, 0.6215, 0.3873], ["O", 0.5824, 0.6843, 0.0227], ["O", 0.8557, 0.6362, 0.7562], ["La", 0.2747, 0.6068, 0.6636], ["O", 0.7067, 0.9093, 0.0925], ["La", 0.1376, 0.1831, 0.3019], ["La", 0.1279, 0.8721, 0.7735], ["O", 0.0497, 0.6738, 0.142], ["O", 0.247, 0.3468, 0.0568], ["O", 0.7596, 0.3568, 0.911], ["O", 0.7984, 0.6773, 0.0977], ["O", 0.9672, 0.1136, 0.3522], ["O", 0.106, 0.0448, 0.6835], ["O", 0.6659, 0.7952, 0.696], ["La", 0.3318, 0.9879, 0.5359], ["Al", 0.9823, 0.4758, 0.417], ["O", 0.0861, 0.6762, 0.6963], ["O", 0.5267, 0.9298, 0.5396], ["O", 0.4906, 0.8853, 0.8688], ["Al", 0.3791, 0.2661, 0.4772], ["O", 0.055, 0.249, 0.1389], ["O", 0.6618, 0.3989, 0.6833], ["La", 0.5966, 0.9961, 0.7368], ["O", 0.4934, 0.5873, 0.6339], ["Al", 0.3289, 0.5291, 0.3744], ["La", 0.8528, 0.2714, 0.2446], ["O", 0.2663, 0.5837, 0.2482], ["La", 0.5355, 0.6792, 0.8258], ["O", 0.5601, 0.4731, 0.8806], ["O", 0.4754, 0.4675, 0.1157], ["O", 0.1832, 0.4361, 0.7144], ["La", 0.1602, 0.852, 0.1026], ["O", 0.4478, 0.6267, 0.3834], ["O", 0.3548, 0.6207, 0.8514], ["La", 0.4641, 0.6636, 0.1876], ["O", 0.656, 0.2982, 0.1409], ["La", 0.1127, 0.4622, 0.1552], ["O", 0.4224, 0.0901, 0.6835], ["O", 0.369, 0.8369, 0.094], ["O", 0.949, 0.4846, 0.5584], ["O", 0.9908, 0.8535, 0.4192], ["O", 0.2495, 0.9423, 0.9261], ["La", 0.931, 0.7117, 0.5655], ["La", 0.6443, 0.0701, 0.4386], ["La", 0.6827, 0.4847, 0.0645], ["Al", 0.9354, 0.9655, 0.3311], ["O", 0.9063, 0.8672, 0.7114], ["Al", 0.6417, 0.3634, 0.8224], ["O", 0.741, 0.1234, 0.6073], ["O", 0.0409, 0.4769, 0.9481], ["O", 0.9765, 0.9106, 0.1967], ["O", 0.8373, 0.4475, 0.3731], ["La", 0.6354, 0.1345, 0.0238], ["La", 0.004, 0.486, 0.7468], ["O", 0.4582, 0.162, 0.4047], ["La", 0.2149, 0.1554, 0.9956], ["O", 0.6476, 0.5374, 0.2586]]}, "run_times": ["r²SCAN and HSE06 on the channel in our DFT code, 2 runs (3 to 12 atoms): 22 to 28 s each on 16 vCPUs (AMD EPYC, Intel Xeon).", "melt, quench and vibrations of the glass with PET-MAD, 6 runs (100 atoms): 1,392 to 1,941 s each on 4 vCPUs (AMD EPYC).", "r²SCAN relaxation of the glass in our DFT code, 6 runs (100 atoms): 110 to 1,092 s each on 16 vCPUs (AMD EPYC, Intel Xeon).", "levels of the glass in our DFT code, once with HSE06 and twice with dielectric-dependent PBE0, 6 runs (100 atoms): 223 to 820 s each on 16 vCPUs (AMD EPYC, Intel Xeon).", "melt and quench of the film with PET-MAD, 16 runs (122 atoms): 1,803 to 2,709 s each on 4 vCPUs (AMD EPYC).", "relaxation of the sheet on the film with PET-MAD and D3, 16 runs (158 atoms): 371 to 807 s each on 4 vCPUs (AMD EPYC).", "r²SCAN+rVV10 relaxation of the stack in our DFT code, 16 runs (158 atoms): 86 to 162 s each on 16 vCPUs (AMD EPYC)."]}